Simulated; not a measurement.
{"kind": "the pinning of a ferroelectric domain wall by a point defect", "material": "Hf₀.₅Zr₀.₅O₂ (ordered, in planes that alternate along c)", "phase": "the polar orthorhombic phase (Pca2₁), with its long axis a, its polar and spacer layers of oxygen stacked along b, and its polar axis c. Its non-polar parent is taken as the cubic fluorite", "condition": "on its own relaxed lattice", "wall": "180° wall on (010), with the tetragonal pattern kept and the polar layers in register", "domains": "B is A under the operation (−a,b,−c) about a cation's site of the cubic fluorite. The tetragonal pattern is the oxygen columns' alternating shift along a.", "route": "As the wall moves, each oxygen stays within its own tetrahedron of cations.", "defect": "Y in place of Hf, with a charge of −1", "site": "at (0, 0, 0) of the non-polar parent's cell", "method": "Plane-wave PAW DFT at 0 K, with no applied field and no zero-point energy, in our DFT code, whose builds are named with the runs below. The main method is r²SCAN+rVV10, on whose forces the structures were relaxed. The periodic cell has 216 sites and two walls, and is 45 Å long. Its vectors are held at the clean cell's, midway through a step. The defect repeats every 7.3 Å along the wall, one to 53 Å², and every energy is for that area. A uniform background balances its charge, with no correction. Its images make a charged sheet, whose field can attract a wall that is more polarisable than a domain. One wall was put at 4 places, 5.0 Å apart. At each, the defect began on its own site, wherever the switching had carried that, and its diffusion wasn't searched. Deep in a domain the defect lies 13.9 Å or more from either wall. Each time DFT relaxed it, the learned potential PET-MAD then relaxed 11 shaken copies, and DFT tried the lowest other forms that it found, and those from the wall's other places, if any. PET-MAD also relaxed up to 8 starts each time with one nearby oxygen moved by about 1 Å. DFT tried up to three low forms from those, and any like forms from the other places, short of a hop, which lowered 1 of the 6 structures, by up to 0.29 eV. A wall's stated distance leaves out any slide or lean of under a fifth of a step. At its lowest place, the host's moves and any empty site count from a clean cell whose wall lies only about there, which can shift them by 0.1 Å or more. A climbing elastic band joins each place to the next. It began on the clean wall's path, and on another too where PET-MAD found a lower one from other orders of the moving rows. The values in r²SCAN, PBEsol, LDA and HSE06 are single points on the main method's structures, stretched to each one's own lattice, which tend to agree better than separate relaxations would. At this wall the LDA can favour the form halfway through a step, where it usually has no point. So its barriers, which count from a band's ends, can lie far under its highest climbs, as they did by 21 to 69% in three alloys that are rich in Zr. Our DFT code's energies are on a shifted 2×2×1 k-mesh, at a cutoff of 540 eV (510 in HSE06). Its search for lower electronic states was on for each of those points, which were closed shells, without spin.", "numerical_checks": "For 55 cases in AlN, GaN and ZnO, a cell of 1.5 or 2 times the area, with longer columns, changed 54 bindings by 0.012 eV on average (7% of their mean size, and 0.15 eV at most, though some under 0.04 eV rose by half or more), and one by 0.22 eV, or 46% (GaN's N vacancy with a charge of +3, which took another form in the wider cell). But the barrier through the defect, less the clean wall's, fell in 46 of the 47 that have one, on average by about 100% of its mean size, and in nine enough to change its sign. For three defects in PbTiO₃, at 2.25 times the area, those two changes were 27% and 87%. For six at HfO₂'s Pbca wall, at twice the area, they were 7% and 104%, and for a charged vacancy the second changed sign. At another of HfO₂'s (010) walls three bindings fell by 8 to 38%, most for a charged vacancy that had held the wall partway through a step. So barriers, and such bindings, hold only for the cell that is named. Other walls of fluorites, and the niobates, hadn't been compared so. In 16 cases VASP's bindings on the same structures differed by 4% on average. Three times as many shaken copies changed none of 15 defects in AlN, HfO₂ and PbTiO₃ by over 1 meV, but shakes can miss a lower form altogether. Only fluorites can have had such starts, and the method says if they did. ", "series": ["The 180° wall on (010), with the tetragonal pattern kept and the polar layers in register, moving so that each oxygen stays within its own tetrahedron of cations, in Hf₀.₅Zr₀.₅O₂ (ordered, in planes that alternate along c), on its own relaxed lattice, with a defect at (0, 0, 0) of the non-polar parent's cell, in a supercell of 216 sites, changing the defect", "The 180° wall on (010), with the tetragonal pattern kept and the polar layers in register, moving so that each oxygen stays within its own tetrahedron of cations, in Hf₀.₅Zr₀.₅O₂ (ordered, in planes that alternate along c), with Y in place of Hf, with a charge of −1, at (0, 0, 0) of the non-polar parent's cell, changing the biaxial strain", "The 180° wall on (010), with the tetragonal pattern kept and the polar layers in register, moving so that each oxygen stays within its own tetrahedron of cations, with Y in place of a cation, with a charge of −1, at (0, 0, 0) of the non-polar parent's cell, in a supercell of 216 sites, changing the crystal"], "lab_check": "No measured wall energy, barrier or binding energy was found for HfO₂ or ZrO₂, so these values are unchecked. Of the first twelve 180° walls calculated in Hf₀.₅Zr₀.₅O₂, the main method's lowest is the one that is locally Pbca, which is the one that has been imaged (PMC8814215). That is a weak test, since earlier calculations agree. A preprint's line scans find more La at two of HfO₂'s walls than in the domains (arXiv:2603.15041), and our mark, set beforehand, was that La paired with a vacancy binds by over 0.05 eV at more than half of the walls. It does so at four of the six that were calculated, one of them by only 0.07 eV, and the other two give no binding, since the vacancy hops. That too is weak, as it tests only a sign, and our rule for telling a hop was settled after those runs.", "doubts": ["Some of these results are doubtful; see the notes after them."], "frame": "The wall lies in the xy plane, with the domain A above it and B below, and a step moves it upwards, so that B grows. From the non-polar parent, A's cations are shifted against its anions towards +x, and B's towards −x, and at a 90° wall both towards +z as well. A row is a line of atoms along x.", "meanings": "The binding energy is how far the lowest of the wall's places lies below the defect deep in the domain that it prefers. It's about zero or negative for a defect that repels the wall. The highest climb is the largest rise from any place to a later one as the wall passes, where steps beyond those calculated are taken to have the clean barrier.", "binding_energy_eV": {"r²SCAN+rVV10": 0.111, "r²SCAN": 0.056, "PBEsol": 0.128, "LDA": 0.255, "HSE06": 0.081}, "energy_deep_in_B_less_that_deep_in_A_eV": {"r²SCAN+rVV10": 0.0, "r²SCAN": 0.0, "PBEsol": 0.0, "LDA": 0.0, "HSE06": 0.0}, "clean_wall's_barrier_eV": {"r²SCAN+rVV10": 0.141, "r²SCAN": 0.158, "PBEsol": 0.127, "LDA": 0.08, "HSE06": 0.145}, "highest_climb_to_pass_the_defect_upwards_and_downwards_eV": {"r²SCAN+rVV10": [0.314, 0.425], "r²SCAN": [0.304, 0.36], "PBEsol": [0.313, 0.422], "LDA": [0.41, 0.541], "HSE06": [0.281, 0.362]}, "agreement": "The methods agree on the sign of the defect's binding energy to the wall, and span 78% of the largest value. The methods agree on the sign of the highest climb to pass the defect, in the harder direction, less the clean wall's barrier, and span 56% of the largest value.", "as_the_wall_passes": {"states": ["defect deep in A", "wall 8.9 Å below the defect", "top of band 1", "wall 1.3 Å below the defect", "top of band 2", "wall 1.3 Å above the defect", "top of band 3", "wall 6.2 Å above the defect", "defect deep in B"], "energies_eV": {"r²SCAN+rVV10": [0.0, 0.014, 0.314, -0.111, 0.033, 0.029, 0.201, -0.016, 0.0], "r²SCAN": [0.0, 0.013, 0.304, -0.057, 0.038, 0.028, 0.202, -0.013, 0.0], "PBEsol": [0.0, 0.012, 0.294, -0.128, 0.029, 0.027, 0.185, -0.018, 0.0], "LDA": [0.0, 0.013, 0.286, -0.255, -0.004, 0.015, 0.154, -0.026, 0.0], "HSE06": [0.0, 0.01, 0.281, -0.081, 0.028, 0.024, 0.188, -0.014, 0.0]}}, "in_r²SCAN+rVV10": {"clean_wall_energy_mJ_per_m2": 368, "single_domain": {"lattice_Å": {"a": 5.251, "b": 5.039, "c": 5.063}, "change_of_polarisation_as_the_wall_passes_by_Berry_phases_µC_per_cm2": 107.8}, "deep_in_A": {"Y in place of Hf": {"distances_to_the_nearest_counter_ions_Å": [2.16, 2.22, 2.26, 2.28, 2.3, 2.32, 2.34, 3.2], "Bader_charge": 2.25}, "furthest_move_of_a_host_atom": "O, by 0.18 Å"}, "deep_in_B": {"Y in place of Hf": {"distances_to_the_nearest_counter_ions_Å": [2.16, 2.22, 2.26, 2.28, 2.3, 2.32, 2.34, 3.2], "Bader_charge": 2.25}, "furthest_move_of_a_host_atom": "O, by 0.18 Å"}, "at_the_lowest_of_the_wall's_places": {"Y in place of Hf": {"distances_to_the_nearest_counter_ions_Å": [2.2, 2.23, 2.23, 2.26, 2.38, 2.4, 2.43, 2.46], "Bader_charge": 2.25}, "furthest_move_of_a_host_atom": "O, by 0.21 Å"}}, "from_the_last_filled_level_to_the_first_empty_one_on_the_k-mesh_deep_in_A_deep_in_B_and_at_the_lowest_place_eV": {"about": "The charged sheet bends the bands across this cell, which can narrow these by 1 eV or more, and in a squat cell its images can widen them. So they're neither the crystal's gap nor a lone defect's level.", "r²SCAN+rVV10": [4.29, 4.29, 4.17], "HSE06": [5.34, 5.35, 5.23], "with_the_walls_and_no_defect": {"r²SCAN+rVV10": 4.5, "HSE06": 5.62}}, "structure_in_r²SCAN+rVV10": {"about": "The atoms within 3.9 Å of the defect at the lowest of the wall's places, in Å from it.", "atoms": ["Y 0.000 0.000 0.000", "O -1.344 -1.215 1.247", "O -1.336 1.137 -1.381", "O 1.345 -1.165 -1.352", "O 1.234 1.187 1.468", "O 1.274 -1.603 1.219", "O 1.278 1.557 -1.308", "O -1.374 1.467 1.362", "O -1.282 -1.643 -1.299", "Zr 2.441 -0.171 2.476", "Hf -0.068 -2.570 2.452", "Zr 2.514 -0.002 -2.525", "Zr -2.554 -0.028 -2.526", "Zr -2.507 2.581 -0.024", "Zr -2.623 -0.180 2.471", "Hf -0.023 2.589 -2.520", "Zr 2.557 2.566 0.034", "Hf -0.065 2.688 2.456", "Hf 0.012 -2.656 -2.510", "Zr -2.506 -2.685 0.034", "O 0.683 -0.815 3.518", "Zr 2.556 -2.670 -0.024"]}, "notes_on_the_results": {"doubts": ["At its lowest place the wall is partway through a step. Holding it there costs more for a larger area, so the binding depends on the defects' spacing."]}, "run_times": ["r²SCAN+rVV10 relaxation of the unit cell in our DFT code, with starts or steps proposed by the learned potential PET-MAD, and its Berry phases (12 atoms): 55 s on 8 vCPUs (AMD EPYC).", "r²SCAN+rVV10 relaxations and elastic bands of a clean wall in our DFT code, with starts or steps proposed by the learned potential PET-MAD (108 atoms): 3,581 s on 8 vCPUs (AMD EPYC).", "r²SCAN+rVV10 single points in our DFT code, with a search for lower electronic states (108 atoms): 784 s on 8 vCPUs (AMD EPYC).", "r²SCAN+rVV10 relaxations and elastic bands of the clean wall in the defect's cell, in our DFT code, with starts or steps proposed by the learned potential PET-MAD (216 atoms): 1,965 s on 32 vCPUs (AMD EPYC).", "r²SCAN+rVV10 relaxations of the defect with the wall at one place, in our DFT code, with starts or steps proposed by the learned potential PET-MAD, 6 runs (216 atoms): 234 to 418 s each on 16 vCPUs (AMD EPYC, Intel Xeon).", "r²SCAN+rVV10 relaxations in our DFT code, where the defect's forms at the wall's places differed, from each other's, 2 runs (216 atoms): 5 to 1,862 s each on 16 vCPUs (AMD EPYC, Intel Xeon).", "a search by the learned potential PET-MAD for forms of the defect with one anion moved far, and r²SCAN+rVV10 relaxations in our DFT code of any low ones, 6 runs (216 atoms): 99 to 477 s each on 16 vCPUs (AMD EPYC, Intel Xeon).", "r²SCAN+rVV10 elastic bands of one step of the wall, in our DFT code, with starts or steps proposed by the learned potential PET-MAD, 3 runs (216 atoms): 1,455 to 3,103 s each on 16 vCPUs (AMD EPYC, Intel Xeon).", "r²SCAN+rVV10 single points in our DFT code, with a search for lower electronic states, 2 runs (216 atoms): 1,004 to 2,462 s each on 16 vCPUs (AMD EPYC).", "r²SCAN relaxation of the unit cell in our DFT code, with starts or steps proposed by the learned potential PET-MAD, and its Berry phases (12 atoms): 61 s on 8 vCPUs (AMD EPYC).", "r²SCAN single points in our DFT code, with a search for lower electronic states, 2 runs (216 atoms): 987 to 2,086 s each on 16 vCPUs (AMD EPYC).", "PBEsol relaxation of the unit cell in our DFT code, with starts or steps proposed by the learned potential PET-MAD, and its Berry phases (12 atoms): 62 s on 8 vCPUs (AMD EPYC).", "PBEsol single points in our DFT code, with a search for lower electronic states, 2 runs (216 atoms): 329 to 717 s each on 16 vCPUs (AMD EPYC, Intel Xeon).", "LDA relaxation of the unit cell in our DFT code, with starts or steps proposed by the learned potential PET-MAD, and its Berry phases (12 atoms): 55 s on 8 vCPUs (AMD EPYC).", "LDA single points in our DFT code, with a search for lower electronic states, 2 runs (216 atoms): 239 to 698 s each on 16 vCPUs (AMD EPYC).", "HSE06 relaxation of the unit cell in our DFT code, with starts or steps proposed by the learned potential PET-MAD (12 atoms): 60 s on 8 vCPUs (AMD EPYC).", "HSE06 single points in our DFT code, with a search for lower electronic states (216 atoms): 147 s on one H200.", "HSE06 single points in our DFT code, with a search for lower electronic states (216 atoms): 258 s on one H100."]}